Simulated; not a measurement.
{"formula": "AgCrHfS4", "space_group": "Imma", "property": "band gap and magnetic moments under pressure", "method": {"name": "r²SCAN, from cells of slightly less and more volume with the shape and atoms relaxed, at 0 K", "program": "dft", "known_error": "In our tests of r²SCAN on nine mostly stiff crystals without moments, the gap's dE/d ln V was on average 1.0 eV from the measured one and its dE/dP 7 meV per GPa, though a soft crystal's error per GPa can be many times that, and those tests say nothing of a magnet's slopes."}, "notes": ["The slopes leave out spin–orbit coupling, which can change them.", "The remaining notes are on the crystal's structure and ground state.", "r²SCAN can choose the wrong magnetic order, or give one to a crystal that really has none."], "caution": "The crystal's structure or ground state is in some doubt; see the notes after the results.", "structure": {"cell": {"a": 7.366, "b": 7.474, "c": 10.364}, "sites": [["Ag", "4e", 0, 0.25, 0.6372], ["Cr", "4c", 0.25, 0.25, 0.25], ["Hf", "4a", 0, 0, 0], ["S", "8h", 0, 0.0351, 0.2439], ["S", "8i", 0.235, 0.25, 0.0131]], "relaxed_in": "r²SCAN", "starting_structure": "a calculated one from the Materials Project"}, "values": {"gap_slope_with_pressure_meV_per_GPa": -32.5, "gap_slope_with_log_volume_eV": 2.64, "least_direct_gap_slope_with_log_volume_eV": 2.64, "log_moment_slope_with_log_volume": 0.43, "hydrostatic_bulk_modulus_GPa": 81.2}, "ground_state": {"method": "r²SCAN", "program": "dft", "energy_above_hull_meV_per_atom": 3, "band_gap_eV": 1.05, "band_gap_with_spin_orbit_eV": 1.04, "magnetic_order": "antiferromagnetic"}, "notes_on_the_results": {"notes": ["With 2% less and more volume (steps of 0.02 in ln V), and the shape and atoms relaxed, in the same magnetic order, the pressure changes by +1.70 and −1.55 GPa, which is a bulk modulus of 81.2 GPa. Each 1% of volume changes a by 0.35%, b by 0.23% and c by 0.42%.", "The r²SCAN gap changes by −55 meV when squeezed and by +51 meV when stretched, so dE/d ln V is 2.64 eV and dE/dP is −32.5 meV per GPa.", "The gap stays direct, so the least direct gap has nearly the same slope.", "The integral of the spin density's size, which is 0.50 μB per atom, changes by −0.84% when squeezed and by +0.87% when stretched, so d ln m/d ln V is 0.43.", "The remaining notes are on the crystal's structure and ground state.", "The crystal's relaxation began in space group I2_12_12_1 with 14 atoms in the primitive cell, and ended within 0.03 Å of the higher symmetry of space group Imma.", "Learned potentials relaxed some other structures of this formula and put them higher, and DFT didn't calculate them, so one may still be lower.", "Without a U, the gap in r²SCAN of a compound with moments on an open d shell can be several times too narrow."]}, "run_times": {"this_property": ["r²SCAN relaxation in a fixed cell, 6 runs (28 atoms, 72 k-points, spin-polarised): from 54 s (4 steps) to 99 s (3 steps) on 16 vCPUs, summing to 7.6 min.", "r²SCAN single point with band energies, 3 runs (28 atoms, 72 k-points, bands at 33 k-points, spin-polarised): 54 to 75 s each on 16 vCPUs (Intel Xeon), summing to 3.3 min.", "Together these used 2.9 vCPU-hours."]}}